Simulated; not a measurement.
{"formula": "GdCuO2", "space_group": "R-3m", "property": "Bader charges", "method": {"name": "r²SCAN, with Bader's analysis of the density", "program": "our DFT code", "known_error": "In our tests on over 100 crystals, our DFT code's and VASP's mean charges of an element differed by 0.01 e in the median, and by about 0.3 e at most, in perchlorates, where our DFT code's match a calculation with all the electrons."}, "notes": ["A Bader charge is not an oxidation state: in a salt it's usually smaller, and in an alloy it also counts how the atoms share the space.", "Our own script averages the atoms' charges, and gives any maximum of the density on a bond between two like atoms of a non-metal or metalloid to those atoms.", "The remaining notes are on the crystal's structure and ground state.", "r²SCAN binds monovalent Cu in oxides too weakly against divalent Cu and the metal, by about 0.1 eV for each Cu atom in our test against measurement. So it makes Cu₂O unstable against CuO and Cu, though the real one is stable.", "The gap in r²SCAN is typically 20 to 30% too narrow, by our tests.", "r²SCAN can choose the wrong magnetic order, or give one to a crystal that really has none."], "structure": {"cell": {"a": 3.612, "c": 16.998}, "sites": [["Gd", "3a", 0, 0, 0], ["Cu", "3b", 0, 0, 0.5], ["O", "6c", 0, 0, 0.3939]], "relaxed_in": "r²SCAN", "starting_structure": "a calculated one, made by putting other elements into a structure from the Materials Project or the Crystallography Open Database and relaxing it with the learned potential PET-OMat"}, "values": {"mean_charges_e": {"Gd": 2.15, "Cu": 0.54, "O": -1.34}, "mean_basin_volumes_Å3": {"Gd": 15.0, "Cu": 20.0, "O": 14.5}}, "ground_state": {"method": "r²SCAN", "program": "our DFT code", "energy_above_hull_meV_per_atom": 22, "magnetic_order": "antiferromagnetic"}, "run_times": {"this_property": ["Our DFT code, r²SCAN single point with Bader charges (8 atoms, 392 k-points, spin-polarised): 32 s on 16 vCPUs (AMD EPYC)."]}}